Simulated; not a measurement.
{"formula": "Li3IrH6", "space_group": "Pnma", "property": "Seebeck coefficient against doping and temperature", "of": {"carriers": "holes"}, "method": {"name": "Boltzmann equation at a constant relaxation time, on r²SCAN's bands with spin–orbit coupling", "program": "The DFT code and BoltzTraP2 26.3.1", "known_error": "In our only tests with gaps over 1 eV in r²SCAN, on three oxides and TiCoSb, whose gaps reach 2.2 eV, it fell short of all 14 measured coefficients, typically by a third. Our checks add no k-points between the lines that a note describes, so a value can occasionally be off by several times what they show, above all where many bands cross near an edge, as in a supercell."}, "notes": ["Each mass is that of one parabolic band with as many holes and the same conductivity or Seebeck coefficient.", "The values without an axis are for grains of all orientations side by side.", "While one sign of carrier conducts, the coefficient depends on how the relaxation time changes with energy, and not on its length. The second set of values has scattering in proportion to the density of states, which in doped crystals missed measurements by more, nearly always falling short, and sometimes had the wrong sign.", "Doping only moves the Fermi level in the static crystal's bands, which is crude at 10²¹ per cm³. Phonon drag and polarons are left out, and whether the crystal can be so doped or so heated isn't calculated.", "The remaining notes are on the crystal's structure and ground state.", "The gap in r²SCAN is typically 20 to 30% too narrow, by our tests.", "With spin–orbit coupling a gap in r²SCAN is usually too narrow, so it needn't be nearer the real one than the gap without."], "caution": "Some of these results are doubtful; see the notes after them.", "structure": {"cell": {"a": 8.464, "b": 4.742, "c": 8.501}, "sites": [["Li", "4c", 0.0401, 0.25, 0.1323], ["Li", "4c", 0.2292, 0.25, 0.7435], ["Li", "4c", 0.3977, 0.25, 0.0227], ["Ir", "4c", 0.2245, 0.25, 0.3971], ["H", "4c", 0.115, 0.25, 0.5585], ["H", "4c", 0.3294, 0.25, 0.2346], ["H", "8d", 0.1037, 0.0071, 0.3241], ["H", "8d", 0.1559, 0.5033, 0.9688]], "relaxed_in": "r²SCAN", "starting_structure": "a calculated one from the Materials Project"}, "values": {"net_doping_per_cm3": [1e+18, 1e+19, 1e+20, 1e+21], "seebeck_coefficient_microvolt_per_K": {"300 K": [831, 632, 434, 232], "600 K": [860, 662, 463, 263], "900 K": [878, 680, 482, 282]}, "seebeck_coefficient_with_scattering_by_density_of_states_microvolt_per_K": {"300 K": [858, 660, 461, 260], "600 K": [895, 696, 498, 298], "900 K": [918, 719, 521, 321]}, "seebeck_coefficient_by_axis_microvolt_per_K": {"a": {"300 K": [867, 669, 470, 265], "600 K": [862, 664, 465, 262], "900 K": [874, 676, 477, 276]}, "b": {"300 K": [815, 616, 417, 215], "600 K": [844, 646, 447, 246], "900 K": [866, 667, 469, 269]}, "c": {"300 K": [858, 659, 461, 263], "600 K": [908, 710, 512, 312], "900 K": [914, 716, 517, 316]}}, "conductivity_over_relaxation_time_1e18_per_ohm_m_s": {"300 K": [0.00093, 0.0093, 0.092, 0.9], "600 K": [0.0007, 0.007, 0.07, 0.68], "900 K": [0.00059, 0.0059, 0.058, 0.57]}, "conductivity_over_relaxation_time_by_axis_1e18_per_ohm_m_s": {"a": {"300 K": [0.00056, 0.0056, 0.056, 0.58], "600 K": [0.00049, 0.0049, 0.049, 0.48], "900 K": [0.0004, 0.004, 0.04, 0.39]}, "b": {"300 K": [0.0019, 0.019, 0.18, 1.8], "600 K": [0.0012, 0.012, 0.12, 1.2], "900 K": [0.00096, 0.0096, 0.095, 0.92]}, "c": {"300 K": [0.00036, 0.0036, 0.036, 0.36], "600 K": [0.00039, 0.0039, 0.039, 0.39], "900 K": [0.0004, 0.004, 0.04, 0.4]}}, "fermi_level_below_the_valence_band_top_eV": {"300 K": [-0.21, -0.15, -0.09, -0.03], "600 K": [-0.45, -0.33, -0.21, -0.09], "900 K": [-0.7, -0.52, -0.34, -0.16]}, "conductivity_mass_in_electron_masses": {"300 K": [30, 30, 31, 31], "600 K": [40, 40, 40, 41], "900 K": [48, 48, 48, 49]}, "seebeck_mass_in_electron_masses": {"300 K": [14, 14, 14, 13], "600 K": [8.6, 8.6, 8.5, 8.1], "900 K": [6.6, 6.6, 6.5, 6.3]}, "highest_power_factor_over_relaxation_time_1e10_W_per_m_K2_s": {"300 K": 4.8, "600 K": 4.7, "900 K": 4.5}, "doping_at_that_power_factor_per_cm3": {"300 K": 1e+21, "600 K": 1e+21, "900 K": 1e+21}, "seebeck_coefficient_at_that_power_factor_microvolt_per_K": {"300 K": 232, "600 K": 263, "900 K": 282}, "gap_of_these_bands_eV": 3.31}, "ground_state": {"method": "r²SCAN", "program": "dft", "energy_above_hull_meV_per_atom": 0, "magnetic_order": "none"}, "notes_on_the_results": {"notes": ["The holes are so heavy that they may hop rather than move in bands, which the calculation assumes.", "The bands have a gap of 3.31 eV, against a gap of 3.52 eV without spin–orbit coupling.", "Within 0.3 eV of their top, the valence bands have maxima at a point near k = (0.17, 0.3, 0.35) (one valley), at the zone-boundary point k = (0.5, 0.5, 0.5) (one valley, 0.01 eV lower), at the zone-boundary point k = (0, 0, 0.5) (one valley, 0.05 eV lower), at a point near k = (0.5, 0.44, 0.06) (one valley, 0.08 eV lower) and further off at other points. Here k is in the reciprocal axes of the conventional cell. Valleys with a barrier of under 15 meV between them count as one. Where two bands cross, the interpolation can make the crossing look like a valley.", "The sums count the calculated bands' states within 1.2 eV of the band edges, with BoltzTraP2's limit on the Fermi function's argument (fd._FD_XMAX) set to 60. For the second set, our script finds the mean squared velocity at each energy in bins of 0.005 meV, on up to eight randomly shifted k-meshes.", "BoltzTraP2 interpolated the bands from 456 k-points that symmetry leaves distinct, and misses further points near the edges by about 1 meV. The crystal's lattice planes lie up to 8.5 Å apart, so each k-point near a band edge was put on a line of 16 across the zone, at right angles to those planes. As a check, the sums were repeated with lines of half as many, and with a Fourier series that is smoother from one line to the next, each time with other random shifts. That changes the given tables of Seebeck coefficients and conductivities by 5% or less, with a coefficient's size taken as at least 86 μV/K and at most 500.", "The highest power factor is sought among the dopings of 10¹⁷ to 10²¹ per cm³ that give the coefficient the carriers' own sign, and leave the Fermi level within 0.5 eV of the gap. At 300, 600 and 900 K it is still rising at one of those limits."]}, "run_times": {"this_property": ["r²SCAN+SOC single point with band energies, 4 runs (40 atoms, 24 k-points): from 11 s (bands at 14 k-points) to 38 s (bands at 83 k-points) on 16 vCPUs (AMD EPYC), summing to 1.7 min.", "r²SCAN+SOC single point with band energies, 2 runs (40 atoms, 24 k-points): 49 s (bands at 140 k-points) and 60 s (bands at 141 k-points) on 16 vCPUs (Intel Xeon).", "BoltzTraP2, band interpolation and Boltzmann transport, 3 runs (40 atoms, 20 bands): from 25 s (456 irreducible k-points) to 41 s (363 irreducible k-points) on 4 vCPUs (AMD EPYC), summing to 1.8 min.", "BoltzTraP2, band interpolation and search for valleys (40 atoms, 20 bands, 181 irreducible k-points): 6 s on 4 vCPUs (Intel Xeon).", "Together these used 63 vCPU-minutes."]}}